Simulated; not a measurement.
{"formula": "Ni8PtGe2", "space_group": "Immm", "property": "magnetocrystalline anisotropy and orbital moments", "method": {"name": "r²SCAN with spin–orbit coupling, in the projected form, by second variation, summed by tetrahedra", "program": "dft", "known_error": "On 20 ferromagnetic metals in our tests, given their measured structures and orders, it had the measured easy direction for 16 and the anisotropy constant within a factor of two for 10, but another order can reverse its sign. r²SCAN has no unique form for spins that can tilt. On 60 random magnets with small cells, in the DFT code but with smearing, older PAW data and coarser k-meshes, the spin–orbit part in its multicollinear form, which we trust less, differed from the projected form's by a median of 21%, and had the other sign for 6. In the projected form, second variation came within 10% of self-consistent runs for 56 of the 58 of those that had both."}, "notes": ["With so heavy an element, second variation can be a third off a self-consistent result.", "The anisotropy is for 0 K, and includes the dipolar energy. We haven't tested the orbital moments against measurements.", "An element's sites are numbered as they come in the structure."], "caution": "The crystal's structure or ground state is in some doubt; see the notes after the results.", "structure": {"cell": {"a": 3.658, "b": 6.484, "c": 10.962}, "sites": [["Ni", "4g", 0, 0.2912, 0], ["Ni", "4i", 0, 0, 0.159], ["Ni", "8l", 0, 0.2288, 0.338], ["Pt", "2b", 0, 0.5, 0.5], ["Ge", "4j", 0.5, 0, 0.3176]], "relaxed_in": "r²SCAN", "starting_structure": "a calculated one from the Alexandria database"}, "values": {"anisotropy_constant_MJ_per_m3": 0.2, "anisotropy_energy_meV_per_magnetic_atom": 0.055, "easy_axis": "c", "hard_axis": "b", "direction_is_clear_of_the_k_point_error": true, "orbital_moments_μB": {"spins along c": {"Ni1": 0.01, "Ni2": 0.002, "Pt": 0.03}, "spins along a": {"Ni1": 0.007, "Ni2": 0.004, "Pt": 0.02}}}, "ground_state": {"method": "r²SCAN", "program": "dft", "energy_above_hull_meV_per_atom": 80, "magnetic_order": "ferromagnetic", "kind_of_order_is_decided_in_this_method": false}, "notes_on_the_results": {"notes": ["Spin–orbit coupling is added to the collinear state by second variation. In r²SCAN the spin moments within atomic spheres are Ni1 0.15, Ni2 0.05, Ni3 0.03, Pt 0.09 μB. The magnetic atoms are taken to be those of Ni1 and Pt.", "The easiest direction is c. Spins along a cost 0.055 meV per magnetic atom more, and along b, the hardest, 0.110. The barrier between the first two is K = 0.203 MJ/m³, to within about 0.050 from the k-points and how they are summed.", "In meV per magnetic atom, the energy along a less that along c is made of +0.0318 from spin–orbit coupling in second variation with smearing, +0.0231 from removing the smearing and −0.0001 from the dipolar fields between the atoms (without a sample's shape). Half the change in each element's spin–orbit energy is Ni +0.0408, Pt −0.0049, Ge −0.0002. That splits what two elements cause together equally between them, and would add up to the first part if second order were exact. The shares leave out what removing the smearing adds, so they are at best a rough guide to which element causes the anisotropy.", "Orbital moments are means over a site's atoms, projected on orthogonalised (Löwdin) atomic orbitals, in second variation, and positive where parallel to the atom's spin.", "The dipolar part is summed over the spin density of the run without spin–orbit coupling. It leaves out each atom's field on itself, taking an atom to be all the points that lie nearest to it.", "In its projected form, r²SCAN sees the spin density only along the direction that is being tested, so a tilt of the spins away from that direction has no exchange field.", "The finest k-mesh has 9,720 points. The directions' energies are summed on it by tetrahedra, which have no smearing but converge more slowly with the k-mesh. The density, the spin and orbital moments and the elements' shares have a Gaussian smearing of 0.1 eV. The PAW data and the cutoff, of 627 eV, are the defaults of the DFT code.", "The remaining notes are on the crystal's structure and ground state.", "The magnetic order is undecided, since the lowest states are too close to rank with confidence. DFT often gives a metal weak moments that the real one lacks, so this one's may not be real.", "The moments vanish in a run with spin–orbit coupling, so the magnetic order that is given may exist only without it."]}, "run_times": {"this_property": ["r²SCAN single point (11 atoms, 360 k-points, spin-polarised): 33 s on 8 vCPUs (Intel Xeon).", "NumPy and SciPy, dipolar sum over the spin density: 5 s on 8 vCPUs (Intel Xeon).", "r²SCAN single point with force-theorem magnetic anisotropy, continued from the converged state, 2 runs (11 atoms, 360 k-points, spin-polarised): 9.5 min (2,880-point k-mesh for the non-self-consistent bands) and 15 min (9,720-point k-mesh for the non-self-consistent bands) on 8 vCPUs (Intel Xeon).", "Together these used 3.3 vCPU-hours."]}}